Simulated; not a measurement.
{"formula": "Zr3TiPd2", "space_group": "P4mm", "property": "orbital make-up of the electronic states", "method": {"name": "r²SCAN, with Löwdin's projections of the states", "program": "our DFT code", "known_error": "In our tests on 61 crystals, our DFT code and VASP agreed within 0.05 eV on a centre and 1 point on a share nine times in ten, but another choice of orbitals often changes a share by 10 to 60% of itself, and typically moves a centre by 0.1 eV, or by 0.3 for an early metal's d and 0.7 for a metal's p."}, "notes": ["Our DFT code projects the states on free atoms' orbitals, made orthogonal by Löwdin's method, and our own script averages over energy, so counts and shares are approximate.", "A shell's centre is the mean energy of the middle 80% of its filled states, over all its element's atoms, and its marks are the means around their 10% and 90% points. Its count includes its share of the bonds, so a formally empty shell has one too.", "Energies are from the Fermi level, and states are counted down to −12 eV, or −17 for Zr 4d and Ti 3d. A shell may have gaps between its marks, so its centre is a mean and needn't be a level. Weight in a distant band can pull a mark far out, and the centre too.", "Densities of states are of both spins, and are converged to about 5%, except beside narrow peaks and in dips. Those at the Fermi level are averaged over about 0.1 eV, so beside a steep edge they take in its tail.", "The rest of the states lies in shells that aren't named, such as most elements' outer s, or in no orbital, as between the atoms. Most metals' empty p shells aren't projected on, so their neighbours' counts and shares take in part of that weight."], "structure": {"cell": {"a": 3.266, "c": 10.696}, "sites": [["Zr", "1a", 0, 0, 0], ["Zr", "1a", 0, 0, 0.3261], ["Zr", "1b", 0.5, 0.5, 0.5212], ["Ti", "1b", 0.5, 0.5, 0.8262], ["Pd", "1a", 0, 0, 0.6872], ["Pd", "1b", 0.5, 0.5, 0.1626]], "relaxed_in": "r²SCAN", "starting_structure": "a calculated one from the Open Quantum Materials Database"}, "values": {"filled_shells": {"Zr 4d": {"electrons_per_atom": 3.1, "centre_eV": -1.71, "lower_mark_eV": -4.2, "upper_mark_eV": -0.4}, "Ti 3d": {"electrons_per_atom": 2.8, "centre_eV": -1.43, "lower_mark_eV": -4.0, "upper_mark_eV": -0.3}, "Pd 4d": {"electrons_per_atom": 9.2, "centre_eV": -3.83, "lower_mark_eV": -4.6, "upper_mark_eV": -2.3}}, "states_at_the_fermi_level_per_eV_per_atom": 0.67, "mean_states_per_eV_per_atom_in_ranges_from_the_fermi_level": {"−1.5 to 0 eV": 1.06, "−0.3 to 0 eV": 0.77, "0 to 0.3 eV": 0.71, "0 to 1.5 eV": 1.1}, "shares_at_the_fermi_level_percent": {"Zr 4d": 51, "Ti 3d": 20, "Pd 4d": 12, "the rest": 16}, "states_at_the_fermi_level_per_eV_per_atom_of_its_element": {"Zr 4d": 0.69, "Ti 3d": 0.82, "Pd 4d": 0.25}}, "ground_state": {"method": "r²SCAN", "program": "our DFT code", "energy_above_hull_meV_per_atom": 19, "magnetic_order": "none"}, "notes_on_the_results": {"notes": ["Within 1.5 eV of the Fermi level the density of states, per eV and atom and averaged over about 0.1 eV, is highest (2.11) at −0.85 eV. It stays above half of that from −1.03 to −0.63 eV. Within 1.5 eV of the Fermi level it is lowest (0.46) at +0.40 eV."]}, "run_times": {"this_property": ["Our DFT code, r²SCAN single point with density of states (6 atoms, 484 k-points, 2,400-point k-mesh for the density of states): 55 s on 4 vCPUs (AMD EPYC)."]}}